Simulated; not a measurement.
{"formula": "In3VO7", "space_group": "Cmcm", "property": "orbital make-up of the electronic states", "method": {"name": "r²SCAN, with Löwdin's projections of the states", "program": "our DFT code", "known_error": "In our tests on 61 crystals, our DFT code and VASP agreed within 0.05 eV on a centre and 1 point on a share nine times in ten, but another choice of orbitals often changes a share by 10 to 60% of itself, and typically moves a centre by 0.1 eV, or by 0.3 for an early metal's d and 0.7 for a metal's p."}, "notes": ["Our DFT code projects the states on free atoms' orbitals, made orthogonal by Löwdin's method, and our own script averages over energy, so counts and shares are approximate.", "A shell's centre is the mean energy of the middle 80% of its filled states, over all its element's atoms, and its marks are the means around their 10% and 90% points. Its count includes its share of the bonds, so a formally empty shell has one too.", "What a shell has below the lowest energy that is counted, as in the 2s bands of N, O and F, is left out, so its count can be short.", "Energies are from the valence-band top, and states are counted down to −12 eV, or −17 for In 5s. A shell may have gaps between its marks, so its centre is a mean and needn't be a level. Weight in a distant band can pull a mark far out, and the centre too.", "The shares of the highest filled and the lowest empty state are means over any states that are degenerate with them. Those within 0.3 eV can differ, since a flatter band nearby can outweigh that state.", "The rest of the states lies in shells that aren't named, such as most elements' outer s, or in no orbital, as between the atoms. Most metals' empty p shells aren't projected on, so their neighbours' counts and shares take in part of that weight.", "These states are calculated without spin–orbit coupling, which would split In 5p.", "The remaining notes are on the crystal's structure and ground state.", "The gap in r²SCAN is typically 20 to 30% too narrow, by our tests."], "structure": {"cell": {"a": 10.263, "b": 7.384, "c": 6.953}, "sites": [["In", "4c", 0, 0.4403, 0.25], ["In", "8d", 0.25, 0.25, 0], ["V", "4c", 0, 0.9779, 0.25], ["O", "4a", 0, 0, 0], ["O", "8e", 0.3652, 0, 0], ["O", "8g", 0.1268, 0.1952, 0.25], ["O", "8g", 0.1326, 0.8257, 0.25]], "relaxed_in": "r²SCAN", "starting_structure": "a calculated one from the Alexandria database"}, "values": {"filled_shells": {"In 5s": {"electrons_per_atom": 0.6, "centre_eV": -4.63, "lower_mark_eV": -5.6, "upper_mark_eV": -2.6}, "In 5p": {"electrons_per_atom": 0.7, "centre_eV": -2.96, "lower_mark_eV": -4.7, "upper_mark_eV": -1.3}, "V 3d": {"electrons_per_atom": 2.8, "centre_eV": -3.85, "lower_mark_eV": -5.7, "upper_mark_eV": -1.6}, "O 2p": {"electrons_per_atom": 4.9, "centre_eV": -2.36, "lower_mark_eV": -4.9, "upper_mark_eV": -0.5}}, "shares_within_0.3_eV_of_the_valence_band_top_percent": {"O 2p": 95, "V 3d": 1, "the rest": 3}, "shares_within_0.3_eV_of_the_conduction_band_bottom_percent": {"V 3d": 78, "O 2p": 16, "In 5p": 2, "In 5s": 2, "the rest": 2}, "shares_of_the_highest_filled_state_percent": {"O 2p": 97, "the rest": 3}, "shares_of_the_lowest_empty_state_percent": {"V 3d": 84, "O 2p": 12, "In 5p": 3, "the rest": 1}}, "ground_state": {"method": "r²SCAN", "program": "our DFT code", "energy_above_hull_meV_per_atom": 66, "magnetic_order": "none"}, "run_times": {"this_property": ["Our DFT code, r²SCAN single point with density of states (22 atoms, 100 k-points, 800-point k-mesh for the density of states): 27 s on 16 vCPUs (AMD EPYC)."]}}